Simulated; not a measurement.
{"formula": "RbBiGeS4", "space_group": "P2_1/c", "property": "relaxed structure and ground state", "method": {"name": "revPBE", "program": "dft", "in_general": "The crystal is relaxed with density functional theory in a plane-wave PAW code, using revPBE, a GGA functional, with spin. DFT starts from a learned potential's guess (PET-MAD or PET-OMat) where that lies near the starting structure, and from the starting structure too where the guess goes far. A few collinear magnetic orders are tried wherever a moment survives, and the relaxation keeps the starting symmetry unless such an order lowers it. All this is at 0 K, for perfectly ordered crystals, without zero-point energy, spin–orbit coupling, a Hubbard U or long-range dispersion forces.", "caveats": ["Spin–orbit coupling, which is left out, may narrow this gap. In our tests on 266 insulators with bismuth, pooled over methods from PBE and r²SCAN to hybrids and G₀W₀, it took 0.45 eV off the gap in the median, and up to 1.7."]}, "structure": {"cell": {"a": 6.913, "b": 7.36, "c": 18.779, "beta": 107.08}, "sites": [["Rb", "4e", 0.214, 0.2434, 0.4679], ["Bi", "4e", 0.2576, 0.1444, 0.224], ["Ge", "4e", 0.2906, 0.7411, 0.84], ["S", "4e", 0.0733, 0.7045, 0.4053], ["S", "4e", 0.1065, 0.687, 0.7194], ["S", "4e", 0.5204, 0.5064, 0.1309], ["S", "4e", 0.5038, 0.015, 0.1488]], "relaxed_in": "revPBE", "starting_structure": "a measured one from the Crystallography Open Database", "before_relaxation": {"space_group": "P2_1/c", "cell": {"a": 6.586, "b": 6.856, "c": 17.981, "beta": 109.07}, "sites": [["Rb", "4e", 0.2097, 0.2431, 0.4646], ["Bi", "4e", 0.2653, 0.1829, 0.2193], ["Ge", "4e", 0.2988, 0.7263, 0.8437], ["S", "4e", 0.087, 0.7398, 0.4152], ["S", "4e", 0.0954, 0.6712, 0.719], ["S", "4e", 0.4796, 0.521, 0.1309], ["S", "4e", 0.4964, 0.0103, 0.1426]]}}, "values": {"volume_Å3_per_atom": 32.62, "density_g_per_cm3": 3.6, "formation_energy_eV_per_atom": -0.617, "band_gap_eV": 2.35, "least_direct_gap_eV": 2.37, "magnetic_order": "none"}, "measured": ["Measured at 153 K: a = 6.586 Å, b = 6.856 Å, c = 17.981 Å and β = 109.07° (Yao et al., Inorganic Chemistry, 2002; COD 4319064). The relaxed volume is 19.0% larger. In the measured cell, the relaxed fractional coordinates put every atom within 0.30 Å of its measured place."], "notes_on_the_results": {"notes": ["Relaxed RbBiGeS₄: space group P2_1/c, 28 atoms in the primitive cell, 32.62 Å³ per atom, 3.60 g/cm³", "Neighbours: Rb has 7 S at 3.44 to 3.89 Å [1 more S at 4.17 Å]. Bi has 5 S (4 at 2.65 to 2.89 and 1 at 3.25 Å) [1 more S at 3.68 Å]. Ge has 4 S at 2.21 to 2.28 Å [GeS₄ tetrahedron, angles 103 to 117°]. S1, S3 and S4 have 1 Ge at 2.21 to 2.26 Å, 1 Bi at 2.68 to 2.89 Å (Ge–S–Bi 87 to 98°) and 2 Rb at 3.44 to 3.89 Å. S2 has 1 Ge at 2.28 Å, 2 Bi at 2.65 and 3.25 Å and 1 Rb at 3.60 Å. The shortest Bi–Ge distance is 3.54 Å.", "Formation energy: −0.617 eV per atom, from bcc Rb (space group Im-3m), rhombohedral Bi (space group R-3m), Ge (space group Fd-3m) and orthorhombic S₈ (space group Fddd).", "Magnetism: no moments survive from a start with parallel spins.", "Band gap (revPBE): 2.35 eV, indirect, from a point near k = (0.39, 0.17, −0.81) to the zone-boundary point k = (0.5, 0, 0). At their nearest, the two edges' k-points lie 0.18 Å⁻¹ apart. The least direct gap is 2.37 eV, at a point near k = (0.5, 0.1, 0). Spin–orbit coupling, which is left out, may narrow this gap. In our tests on 266 insulators with bismuth, pooled over methods from PBE and r²SCAN to hybrids and G₀W₀, it took 0.45 eV off the gap in the median, and up to 1.7. Here k is in the reciprocal axes of the conventional cell."]}, "run_times": {"this_calculation": ["revPBE single point (28 atoms, 12 k-points, spin-polarised): 26 s on 4 vCPUs (AMD EPYC).", "revPBE single point (28 atoms, 50 k-points): 16 s on 16 vCPUs (AMD EPYC).", "revPBE relaxation, 2 runs (28 atoms, 12 k-points): 10 s (2 steps) and 23 s (10 steps) on 16 vCPUs (AMD EPYC).", "revPBE single point with band energies, 3 runs (28 atoms, 12 k-points): from 11 s (bands at 27 k-points) to 25 s (bands at 40 k-points) on 16 vCPUs, summing to 51 s.", "Together these used 28 vCPU-minutes."]}}